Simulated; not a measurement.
{"formula": "CuIn4AlSe8", "space_group": "P-42m", "property": "infrared spectrum", "method": {"name": "r²SCAN+rVV10, from the harmonic vibrations at Γ and the Born charges, with the response to a field in r²SCAN", "program": "dft", "known_error": "In our tests of r²SCAN on 200 measured infrared and Raman lines of 41 crystals, half of the frequencies were within 1.6% and nine in ten within 7%, soft ones worst, but no intensity was compared with a measurement."}, "notes": ["By symmetry, the optical modes are 5A1 + 3B1, seen in Raman spectra alone; 6B2 + 11E, seen in both Raman and infrared spectra; and 3A2, seen in neither.", "Only a few kinds of bond are examined in naming a mode's motion, so it may also stretch others.", "The lines are at their harmonic, transverse frequencies. Stability away from Γ wasn't calculated. Intensities are areas, averaged over directions and for a mole of the formula as it's written. A relative one has the largest as 100, and is null where symmetry forbids the line. Brackets give the direction of the field that is absorbed. Only the main shares of the kinetic energy are given.", "The remaining notes are on the crystal's structure and ground state.", "r²SCAN+rVV10 puts Cu's and Ag's filled d levels too high, so such a compound's gap is typically 0.6 to 1.1 eV too narrow, and can close."], "caution": "Some of these results are doubtful; see the notes after them.", "values": {"infrared_active_lines": 17, "strongest_line_cm-1": 222, "its_intensity_km_per_mol": 526, "total_intensity_km_per_mol": 2802, "highest_polar_longitudinal_frequency_cm-1": 372, "lines": [{"frequency_cm-1": 41, "symmetry": "E (⊥ c)", "relative_intensity": 3, "raman_active": true, "kinetic_energy": "Se 43%, In 40%, Cu 17%"}, {"frequency_cm-1": 51, "symmetry": "A2", "relative_intensity": null, "raman_active": false, "kinetic_energy": "In 66%, Se 34%"}, {"frequency_cm-1": 52, "symmetry": "E (⊥ c)", "relative_intensity": 0, "raman_active": true, "kinetic_energy": "Se 45%, In 41%"}, {"frequency_cm-1": 65, "symmetry": "B1", "relative_intensity": null, "raman_active": true, "kinetic_energy": "In 73%, Se 27%"}, {"frequency_cm-1": 67, "symmetry": "B2 (∥ c)", "relative_intensity": 2, "raman_active": true, "kinetic_energy": "Cu 55%, Se 44%"}, {"frequency_cm-1": 71, "symmetry": "A1", "relative_intensity": null, "raman_active": true, "kinetic_energy": "Se 55%, In 45%"}, {"frequency_cm-1": 73, "symmetry": "E (⊥ c)", "relative_intensity": 12, "raman_active": true, "kinetic_energy": "Se 67%, In 25%"}, {"frequency_cm-1": 79, "symmetry": "E (⊥ c)", "relative_intensity": 0, "raman_active": true, "kinetic_energy": "In 51%, Se 48%"}, {"frequency_cm-1": 89, "symmetry": "E (⊥ c)", "relative_intensity": 3, "raman_active": true, "kinetic_energy": "Se 48%, In 45%"}, {"frequency_cm-1": 122, "symmetry": "B2 (∥ c)", "relative_intensity": 3, "raman_active": true, "kinetic_energy": "Se 86%"}, {"frequency_cm-1": 130, "symmetry": "A1", "relative_intensity": null, "raman_active": true, "kinetic_energy": "Se 99%"}, {"frequency_cm-1": 142, "symmetry": "B2 (∥ c)", "relative_intensity": 2, "raman_active": true, "kinetic_energy": "Se 83%"}, {"frequency_cm-1": 160, "symmetry": "A1", "relative_intensity": null, "raman_active": true, "kinetic_energy": "Se 94%"}, {"frequency_cm-1": 165, "symmetry": "B2 (∥ c)", "relative_intensity": 1, "raman_active": true, "kinetic_energy": "Se 72%, Cu 23%", "motion": "stretches Cu–Se"}, {"frequency_cm-1": 165, "symmetry": "E (⊥ c)", "relative_intensity": 50, "raman_active": true, "kinetic_energy": "Cu 51%, Se 37%", "motion": "stretches Cu–Se"}, {"frequency_cm-1": 173, "symmetry": "A2", "relative_intensity": null, "raman_active": false, "kinetic_energy": "Se 94%"}, {"frequency_cm-1": 174, "symmetry": "E (⊥ c)", "relative_intensity": 34, "raman_active": true, "kinetic_energy": "Se 60%, In 34%"}, {"frequency_cm-1": 189, "symmetry": "E (⊥ c)", "relative_intensity": 16, "raman_active": true, "kinetic_energy": "Se 68%, In 30%"}, {"frequency_cm-1": 191, "symmetry": "B1", "relative_intensity": null, "raman_active": true, "kinetic_energy": "Se 97%"}, {"frequency_cm-1": 195, "symmetry": "A1", "relative_intensity": null, "raman_active": true, "kinetic_energy": "Se 98%"}, {"frequency_cm-1": 212, "symmetry": "E (⊥ c)", "relative_intensity": 34, "raman_active": true, "kinetic_energy": "Se 52%, In 47%"}, {"frequency_cm-1": 213, "symmetry": "B2 (∥ c)", "relative_intensity": 97, "raman_active": true, "kinetic_energy": "In 56%, Se 44%"}, {"frequency_cm-1": 221, "symmetry": "A2", "relative_intensity": null, "raman_active": false, "kinetic_energy": "Se 72%, In 28%"}, {"frequency_cm-1": 222, "symmetry": "E (⊥ c)", "relative_intensity": 100, "raman_active": true, "kinetic_energy": "Se 64%, In 36%"}, {"frequency_cm-1": 232, "symmetry": "B1", "relative_intensity": null, "raman_active": true, "kinetic_energy": "Se 75%, In 25%"}, {"frequency_cm-1": 239, "symmetry": "A1", "relative_intensity": null, "raman_active": true, "kinetic_energy": "Se 54%, In 46%"}, {"frequency_cm-1": 319, "symmetry": "B2 (∥ c)", "relative_intensity": 80, "raman_active": true, "kinetic_energy": "Al 82%, Se 17%", "motion": "stretches Al–Se"}, {"frequency_cm-1": 365, "symmetry": "E (⊥ c)", "relative_intensity": 94, "raman_active": true, "kinetic_energy": "Al 84%", "motion": "stretches Al–Se"}]}, "structure": {"cell": {"a": 5.789, "c": 11.211}, "sites": [["Cu", "1a", 0, 0, 0], ["In", "4m", 0, 0.5, 0.2447], ["Al", "1b", 0.5, 0.5, 0.5], ["Se", "4n", 0.2436, 0.2436, 0.3952], ["Se", "4n", 0.2562, 0.2562, 0.8927]], "relaxed_in": "r²SCAN+rVV10", "starting_structure": "a calculated one, made by putting other elements into a structure from the Materials Project or the Crystallography Open Database and relaxing it with the learned potential PET-OMat"}, "ground_state": {"method": "r²SCAN+rVV10", "program": "dft", "energy_above_hull_meV_per_atom": 8, "magnetic_order": "none"}, "notes_on_the_results": {"notes": ["The second strongest line, at 213 cm⁻¹, is 97% as strong as the strongest, so a small error could make them change places.", "The Born charges, as means over directions and each element's atoms, are 0.86 for Cu, 2.87 for In, 2.51 for Al and −1.86 for Se. A line's dipole needn't follow from the mean Born charges, since their principal values run from −2.71 to −0.79 for Se."]}, "run_times": {"this_property": ["r²SCAN+rVV10 finite-difference Γ-point phonons with their ground state (14 atoms, 100 k-points): 7.1 min on 4 vCPUs (AMD EPYC 9R45).", "r²SCAN DFPT permittivity and Born charges with their ground state (14 atoms, 100 k-points, 405-point k-mesh for the density and further k-points of its own for the field's response): 2.6 min on 16 vCPUs (AMD EPYC).", "Together these used 70 vCPU-minutes."]}}